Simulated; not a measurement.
{"formula": "Pb2CdNpO6", "space_group": "P2_1/c", "property": "effective masses", "method": {"name": "r²SCAN without spin–orbit coupling or phonons, as the bare bands' conductivity masses, averaged over each edge's carriers at 300 K", "program": "The DFT code and BoltzTraP2 26.3.1"}, "notes": ["A carrier's mass is the harmonic mean over directions.", "The distance to the next band is the least at one k-point, among the states within 0.1 eV of the edge.", "The moments are held in their order, which a real crystal may have lost at 300 K. Another order, even of nearly the same energy, can halve or double a heavy mass.", "Values are capped at 50 mₑ. A heavier mass is only rough, and the interpolation's noise can make it far too light.", "In reality an actinide's 5f bands are much changed by spin–orbit coupling and by correlation, which are left out, so the figures for any edge that is made of them are only a rough guide.", "Coordinates of k are in the reciprocal axes of the conventional cell.", "The remaining notes are on the crystal's structure and ground state.", "A partly filled 5f shell has several states in r²SCAN, and a calculation can end in one that is up to 0.1 eV per atom above the lowest, with another gap and another ranking of the magnetic orders.", "The ground state's moments on neptunium are the spins alone, without the orbital moments that spin–orbit coupling brings. The real moments on neptunium, and their order, may be quite different, or they may vanish.", "r²SCAN puts the filled 5f levels of neptunium too high and the empty ones too low, so the real gap may be much wider than r²SCAN's, as it was by 1.5 to 2 eV in our tests of three dioxides.", "With spin–orbit coupling a gap in r²SCAN is usually too narrow, so it needn't be nearer the real one than the gap without.", "r²SCAN can choose the wrong magnetic order, or give one to a crystal that really has none."], "caution": "Some of these results are doubtful; see the notes after them.", "values": {"electron_mass_mₑ": 9.4, "electron_masses_by_direction_mₑ": {"at 3° from a": 6.5, "along b": 9.5, "at 3° from the normal to the ab plane": 17}, "electron_density_of_states_mass_mₑ": 5.6, "effective_density_of_conduction_states_at_300_K_per_cm3": 3.3e+20, "conduction_bottom_at": "zone-boundary point k = (0.5, 0, 0)", "distance_to_the_next_conduction_band_of_its_spin_eV": 0.03, "hole_mass_mₑ": "over 50", "hole_masses_by_direction_mₑ": {"along b": 43, "at 11° from the normal to the bc plane": "over 50", "at 11° from c": "over 50"}, "hole_density_of_states_mass_mₑ": 23, "effective_density_of_valence_states_at_300_K_per_cm3": 2.8e+21, "valence_top_at": "zone-boundary point k = (0, 0, 0.5)", "distance_to_the_next_valence_band_of_its_spin_eV": 0.24}, "structure": {"cell": {"a": 5.852, "b": 6.077, "c": 10.352, "beta": 124.2}, "sites": [["Pb", "4e", 0.2472, 0.0467, 0.7358], ["Cd", "2a", 0, 0, 0], ["Np", "2d", 0.5, 0, 0.5], ["O", "4e", 0.1712, 0.1745, 0.4755], ["O", "4e", 0.2805, 0.7259, 0.4542], ["O", "4e", 0.3466, 0.0413, 0.2577]], "relaxed_in": "r²SCAN", "starting_structure": "a calculated one from the Alexandria database"}, "ground_state": {"method": "r²SCAN", "program": "dft", "energy_above_hull_meV_per_atom": 3, "magnetic_order": "antiferromagnetic", "kind_of_order_is_decided_in_this_method": false}, "notes_on_the_results": {"notes": ["Holes, whose edge lies at the zone-boundary point k = (0, 0, 0.5): 42.8 mₑ along b, 100 at 11° from the normal to the bc plane and 260 at 11° from c, with a harmonic mean of 80. Their density-of-states mass, with all bands and valleys, is 23.3 mₑ. At the edge's own wavevector, the next band of its spin lies 0.64 eV lower. Among the states within 0.1 eV of the edge, that vertical distance falls to about 0.24 eV.", "HSE06 puts the valence top at zone-boundary point k = (0.5, 0.5, −0.5), so the holes' masses may differ from these.", "The remaining notes are on the crystal's structure and ground state.", "The magnetic order is undecided, since the lowest states are too close to rank with confidence.", "The gap depends on the order: in r²SCAN and on the same k-points, another state, with a net moment of 1.0 μB per formula unit, has a gap that is 0.13 eV narrower."], "on_the_method": {"known_error": "We have no test on magnets or on bands as narrow as its electrons' and holes', whose masses depend strongly on the functional, and whose real carriers often hop as small polarons."}}, "run_times": {"this_property": ["r²SCAN single point with band energies, 4 runs (20 atoms, 126 k-points, spin-polarised): from 1.8 min (bands at 101 k-points) to 3.5 min (bands at 305 k-points) on 16 vCPUs (Intel Xeon), summing to 9.9 min.", "BoltzTraP2, band interpolation and Boltzmann transport (20 atoms, 22 bands, 366 irreducible k-points): 7 s on 4 vCPUs (AMD EPYC).", "Together these used 2.6 vCPU-hours."]}}